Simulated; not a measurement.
{"formula": "CaCN2", "space_group": "Pnma", "property": "relaxed structure and formation energy", "method": {"name": "r²SCAN", "program": "dft", "known_error": "On compounds other than oxides and halides in our tests, it missed measured formation enthalpies by 0.06 eV per atom and volumes by 1.6% on average. Its competing phases and elements may have used any of our builds. Put on one zero, their energies agreed within 0.13 meV per atom in nine of ten, but about one magnetic run in fifty ended in another state."}, "notes": ["A learned potential took the relaxation's first steps, and DFT finished it. No distortion of lower symmetry was looked for, except any that an order of spins or orbitals brings, so the crystal may be unstable against one.", "The hull is built from a list of measured and predicted phases of these elements, in the same method. Most of those were relaxed by a learned potential and then loosely by DFT, which in a few left the potential's cell as it was.", "A label such as N1 counts that element's sites, in the structure's order.", "The formation energy is relative to fcc Ca, graphite and N₂ molecules.", "The gap in r²SCAN is typically 20 to 30% too narrow, by our tests."], "structure": {"cell": {"a": 11.816, "b": 3.678, "c": 5.167}, "sites": [["Ca", "4c", 0.1303, 0.25, 0.0939], ["C", "4c", 0.3782, 0.25, 0.0964], ["N", "4c", 0.3236, 0.25, 0.8936], ["N", "4c", 0.4288, 0.25, 0.3036]], "relaxed_in": "r²SCAN", "before_relaxation": {"source": "a calculated one from the Alexandria database", "space_group": "Pnma", "cell": {"a": 11.909, "b": 3.711, "c": 5.229}, "sites": [["Ca", "4c", 0.1299, 0.25, 0.0988], ["C", "4c", 0.3779, 0.25, 0.1022], ["N", "4c", 0.3246, 0.25, 0.8986], ["N", "4c", 0.4275, 0.25, 0.31]]}}, "values": {"formation_energy_eV_per_atom": -1.016, "energy_above_hull_meV_per_atom": 9, "cohesive_energy_eV_per_atom": 5.83, "band_gap_eV": 4.57, "gap_is_direct": false, "least_direct_gap_eV": 4.6, "density_g_per_cm3": 2.37, "volume_Å3_per_atom": 14.04, "magnetic_order": "none", "dimensions_of_bonding": 3, "is_polar": false, "nearest_neighbours_Å": {"C–N": 1.23, "Ca–N": 2.44}, "neighbours": {"Ca": "6 N (1 at 2.44, 4 at 2.47 and 1 at 2.51 Å) [CaN₆ octahedron, angles 82 to 96°]", "C": "2 N at 1.23 Å (178° apart)", "N1": "1 C at 1.23 Å and 3 Ca (2 at 2.47 and 1 at 2.51 Å)", "N2": "1 C at 1.23 Å and 3 Ca (1 at 2.44 and 2 at 2.47 Å)"}, "shortest_distances_of_other_pairs_Å": {"Ca–Ca": 3.68}, "lowest_mixture_of_other_formulas": [{"formula": "Ca4(CN2)N2", "space_group": "Pnma", "share_of_atoms": 0.562, "formation_energy_eV_per_atom": -1.01, "structure_is_from": "the Materials Project"}, {"formula": "N2", "space_group": "Pa-3", "share_of_atoms": 0.25, "formation_energy_eV_per_atom": -0.016, "structure_is_from": "the Materials Project"}, {"formula": "C", "share_of_atoms": 0.188}], "energy_above_that_mixture_meV_per_atom": -443}, "measured": ["Measured on CaCN2 (hexagonal, R-3m): density 2.29 g/cm³ (298 K).", "Measured on CaCN2 (trigonal, R-3m): density 2.29 g/cm³ (293 K).", "Measured on CaCN2 (R-3m): formation enthalpy -83.8 kcal/mol (298 K).", "Measured on CaCN2 (R-3m): formation enthalpy -85 kcal/mol (298 K).", "Measured on CaCN2 (R-3m): formation enthalpy -352 kJ/mol (298 K).", "Measured on CaCN2 (R-3m): volume 14.54 Å³/atom (diffraction)."], "notes_on_the_results": {"notes": ["Through its 6 N, Ca shares edges with 4 Ca, and corners with 4 Ca (Ca–N–Ca 117°). That count leaves out C.", "The crystal lies 9 meV per atom above another structure of this formula, a measured one (COD 1539973) in space group R-3m. That structure has a formation energy of −1.025 eV per atom and 14.5 Å³ per atom, and is listed with 4 atoms in its primitive cell. On its own mesh of k-points, that structure's gap is 4.0 eV in r²SCAN.", "The relaxed crystal is itself among the listed phases, one built by analogy with a form of SrCN₂.", "No moments survive from a start with parallel spins.", "The band gap is indirect, from the zone-boundary point k = (0, 0, 0.5) to Γ. The least direct gap lies at the zone-boundary point k = (0, 0, 0.5). Here k is in the reciprocal axes of the conventional cell."]}, "run_times": {"relaxation_and_ground_state": ["The learned potential PET-MAD, first guess at the structure, which DFT may not use (16 atoms): 21 s on 4 vCPUs (AMD EPYC).", "r²SCAN single point, 2 runs (16 atoms): 11 s (40 k-points, spin-polarised) and 20 s (180 k-points) on 4 vCPUs (AMD EPYC).", "r²SCAN relaxation (16 atoms, 40 k-points, 6 steps): 15 s on 4 vCPUs (AMD EPYC).", "r²SCAN single point with band energies (16 atoms, 36 k-points, bands at 76 k-points): 12 s on 16 vCPUs (AMD EPYC).", "r²SCAN single point with band energies (16 atoms, 36 k-points, bands at 8 k-points): 8 s on 4 vCPUs (AMD EPYC).", "Together these used 8.2 vCPU-minutes."]}}